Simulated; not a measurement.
{"title": "On α-AlF₃(01-12) with one added AlF₃ unit, one Al atom takes 1 Br in exchange for the surface's halide", "sort": "ligand exchange", "process": "A model of a step in thermal atomic layer etching. Materials and reagents are varied systematically, so this pair needn't be a known or workable etch.", "surface": "α-AlF₃(01-12) with one added AlF₃ unit. The reacting atom is the added Al. It starts with 5 F as neighbours, of which 1 F is terminal.", "notation": "Each energy is that of its equation's right side less the left, so it's negative where energy is released. What isn't in square brackets is a gas.", "series": [{"series": "On fluorides and fluorinated surfaces, a metal atom takes 1 Br in exchange for the surface's halide", "what_changes": "the surface", "here": "α-AlF₃(01-12) with one added AlF₃ unit"}, {"series": "On surfaces of AlF₃, a metal atom takes 1 Br in exchange for the surface's halide", "what_changes": "the face or the site", "here": "α-AlF₃(01-12) with one added AlF₃ unit"}, {"series": "On α-AlF₃(01-12) with one added AlF₃ unit, one Al atom takes 1 of an anionic ligand in exchange for the surface's halide", "what_changes": "the ligand", "here": "Br"}, {"series": "On α-AlF₃(01-12) with one added AlF₃ unit, one Al atom takes one Br after another", "what_changes": "their number", "here": 1}], "method": {"slab": "The slab was cut from the crystal, at r²SCAN+rVV10's lattice, as a stoichiometric and nonpolar one whose ending the learned potential PET-MAD chose. Both its sides were relaxed in r²SCAN+rVV10 before its lowest atoms were held. One formula unit was then put on top, in the lowest place that the potential found, as a model of a rough surface. For this record DFT relaxed all but the 56 held atoms of the slab's 196 (Al₄₉F₁₄₇), in a periodic cell of 13.87 by 13.87 Å at 88° (1.92 nm²) that is 32.5 Å high.", "dft": "Plane-wave PAW DFT in our DFT code, with a cutoff of 570 eV (around which the plane waves fade out), the Γ point alone, Gaussian smearing of 0.02 eV and a dipole correction. Each gas is one molecule in a box, at the same cutoff. Structures were converged on r²SCAN+rVV10's own forces, to 0.03 eV/Å unless a doubt says otherwise, by our optimiser, in which a learned potential only chooses the next point. Each energy is then a single point with a search for lower electronic states, magnetic ones included. The values in HSE06-D3(BJ), rev-vdW-DF2, RPBE and ωB97M-V are such single points on r²SCAN+rVV10's structures, and not those methods' own minima or saddles. RPBE has no dispersion term, so can put a state that dispersion binds, as it does a large adsorbed molecule, far too high.", "search": "Each changed surface was searched with the potential PET-MAD-S 1.6, learned from r²SCAN without spin, with D3(BJ) added, in 144 to 480 relaxations from random starts, short hot dynamics, ligands placed anew and hops of anions. Only forms in which every ligand is whole and bonded to the reacting atom, and no other metal atom has moved by over 1.6 Å, were counted. Those counts include a deeper search, from new starts and with more moves of anions, for the surface without its Al atom and 3 F. The vacancy was also searched without the limit on moves, which gained 0.1 eV at most. Molecules' shapes and spins were searched with the learned potential OrbMol-v2. DFT relaxed the lowest one or few of each, and its own lowest is given. A lower form may exist.", "crystal": "The bulk crystal is AlF₃ in the space group R-3c, relaxed in r²SCAN+rVV10, with a 5×5×5 mesh of k-points."}, "known_errors": ["This sort missed our check against the temperatures at which chlorosilanes and TiCl₄ begin to etch fluoride powders, which tests only an order. Over 17 cases, the energy of an atom's whole removal from one flat face in r²SCAN+rVV10 put 28 of 38 like pairs (74%) in the measured order, where the mark was 75% and chance gives 50%. Those cases rest on seven slabs, and no other ligand or sort of surface was tested.", "A search with twice the effort and another seed led DFT to a form of one of the changed surfaces over 0.1 eV lower in 11 of 46 repeated cases (by up to 1.33 eV). Those repeats were made without any deeper search. On halides, slabs with 1.5 to 2.1 times the atoms changed 12 cases' energies by 0.076 eV on average (2.1% of their mean size), and by at most 0.22. VASP, on the same structures and where it found the same total moments, changed 26 cases' energies by 0.035 eV on average (1.3% of their mean size), and by at most 0.18. A finer k-mesh changed 24 cases' energies by 0.007 eV on average (0.2% of their mean size), and by at most 0.08.", "With two or more ligands on the atom, one search alone can miss a far lower form. ", "Molecules and crystals passed our check of the changes between like cases, against measured or tabulated enthalpies, which include the vibrations that these energies lack. r²SCAN+rVV10's mean errors, with their shares of the enthalpies' mean size, were 0.17 eV (5%) for 19 sublimations of halides, 0.10 eV (9%) for 13 gaseous dimers and adducts, 0.31 eV (33%) for 9 gas reactions that each exchange two to four F for Cl (half of it from InF₃ alone) and 0.33 eV (35%) for 4 reactions that form gaseous acetylacetonates. In the first two groups its values mostly lie above the enthalpies. On r²SCAN+rVV10's structures the four shares were 4, 8, 50 and 52% in HSE06-D3(BJ); 11, 10, 39 and 46% in rev-vdW-DF2; 43, 42, 41 and 53% in RPBE; 4, 5, 35 and 24% in ωB97M-V.", "Energies are electronic ones, extrapolated to no smearing, with no zero-point, thermal or entropy terms and no spin–orbit coupling. They hold for this slab and coverage, and the slab's size wasn't varied for this case.", "These are differences between minima. No barrier was calculated, nor any decomposition of the ligands, and each gas is the one written molecule, though some would condense or form larger ones."], "values": [{"quantity": "energy to take up the last ligand from its acid", "definition": "[the starting surface] + HBr → [the surface with 1 Br on its Al atom and 1 F fewer] + HF", "eV": {"r²SCAN+rVV10": 0.36, "HSE06-D3(BJ)": 0.23, "rev-vdW-DF2": 0.36, "RPBE": 0.34, "ωB97M-V": 0.32}, "agreement": "The 4 methods with dispersion agree on the sign, and span 0.13 eV, or 36% of r²SCAN+rVV10's value. RPBE, without dispersion, has the same sign as r²SCAN+rVV10."}, {"quantity": "energy for the atom to leave with its ligands", "definition": "[the surface with 1 Br on its Al atom and 1 F fewer] → [the surface without its Al atom and 3 F] + AlF₂Br", "eV": {"r²SCAN+rVV10": 3.37, "HSE06-D3(BJ)": 3.1, "rev-vdW-DF2": 2.74, "RPBE": 1.67, "ωB97M-V": 3.21}, "agreement": "The 4 methods with dispersion agree on the sign, and span 0.63 eV, or 19% of r²SCAN+rVV10's value. RPBE, without dispersion, has the same sign as r²SCAN+rVV10."}, {"quantity": "energy for the atom to leave as its plain halide", "definition": "[the starting surface] → [the surface without its Al atom and 3 F] + AlF₃", "eV": {"r²SCAN+rVV10": 3.51, "HSE06-D3(BJ)": 3.19, "rev-vdW-DF2": 2.85, "RPBE": 1.82, "ωB97M-V": 3.32}, "agreement": "The 4 methods with dispersion agree on the sign, and span 0.66 eV, or 19% of r²SCAN+rVV10's value. RPBE, without dispersion, has the same sign as r²SCAN+rVV10."}, {"quantity": "energy of the whole removal from this site", "definition": "[the starting surface] + HBr → [the surface without its Al atom and 3 F] + AlF₂Br + HF", "eV": {"r²SCAN+rVV10": 3.73, "HSE06-D3(BJ)": 3.33, "rev-vdW-DF2": 3.1, "RPBE": 2.01, "ωB97M-V": 3.53}, "agreement": "The 4 methods with dispersion agree on the sign, and span 0.63 eV, or 17% of r²SCAN+rVV10's value. RPBE, without dispersion, has the same sign as r²SCAN+rVV10."}, {"quantity": "energy of the whole removal from the bulk crystal", "definition": "[one Al atom's share of the bulk crystal] + HBr → AlF₂Br + HF", "eV": {"r²SCAN+rVV10": 3.65, "HSE06-D3(BJ)": 3.28, "rev-vdW-DF2": 3.07, "RPBE": 2.0, "ωB97M-V": 3.47}, "agreement": "The 4 methods with dispersion agree on the sign, and span 0.58 eV, or 16% of r²SCAN+rVV10's value. RPBE, without dispersion, has the same sign as r²SCAN+rVV10."}, {"quantity": "dimerisation energy of the product", "definition": "2 AlF₂Br → (AlF₂Br)₂", "eV": {"r²SCAN+rVV10": -2.16, "HSE06-D3(BJ)": -2.01, "rev-vdW-DF2": -1.84, "RPBE": -1.49, "ωB97M-V": -2.05}, "agreement": "The 4 methods with dispersion agree on the sign, and span 0.32 eV, or 15% of r²SCAN+rVV10's value. RPBE, without dispersion, has the same sign as r²SCAN+rVV10."}, {"quantity": "energy to take up the last ligand from another reagent", "definition": "[the starting surface] + SiBr₄ → [the surface with 1 Br on its Al atom and 1 F fewer] + SiFBr₃", "eV": {"r²SCAN+rVV10": -0.19, "HSE06-D3(BJ)": -0.17, "rev-vdW-DF2": -0.12, "RPBE": -0.12, "ωB97M-V": -0.22}, "agreement": "The 4 methods with dispersion agree on the sign, and span 0.10 eV, or 53% of r²SCAN+rVV10's value. RPBE, without dispersion, has the same sign as r²SCAN+rVV10."}, {"quantity": "energy of the whole removal from this site by that reagent", "definition": "[the starting surface] + SiBr₄ → [the surface without its Al atom and 3 F] + AlF₂Br + SiFBr₃", "eV": {"r²SCAN+rVV10": 3.18, "HSE06-D3(BJ)": 2.93, "rev-vdW-DF2": 2.62, "RPBE": 1.55, "ωB97M-V": 2.99}, "agreement": "The 4 methods with dispersion agree on the sign, and span 0.56 eV, or 18% of r²SCAN+rVV10's value. RPBE, without dispersion, has the same sign as r²SCAN+rVV10."}], "states": {"about": "All of these are r²SCAN+rVV10's, unless a key names another method. An atom's number is its place in the cell, and a bonded neighbour is any atom within about 1.3 times the sum of the covalent radii. A slab's gap and edges are those of the whole thin slab at its k-points, surface states and underside included, so they aren't the material's own. Where a molecule has no bound empty level, its LUMO is a state of its box. The dipole is the whole cell's, and is positive where its positive end is on top. Numbers differ from state to state. Positions are those of the reacting atom, its ligands and their bonded neighbours, or of the atoms around a vacancy, with the vacuum along +z.", "each": [{"state": "the starting surface", "formula": "Al₄₉F₁₄₇", "bonded_neighbours_Å": {"Al193": "F195 1.63, F181 1.83, F196 1.84, F194 1.84, F183 1.85"}, "bonds_that_tie_it_to_the_surface_Å": {"Al193": [1.83, 1.84, 1.84, 1.85]}, "bader_charges_e": {"Al193": 2.64}, "gap_eV": {"r²SCAN+rVV10": 6.67, "HSE06-D3(BJ)": 8.11}, "band_edges_from_the_vacuum_eV": {"r²SCAN+rVV10": {"highest_filled": -9.94, "lowest_empty": -3.27}, "HSE06-D3(BJ)": {"highest_filled": -11.13, "lowest_empty": -3.02}}, "dipole_e_Å": 0.18, "positions_Å": "F181 3.50 0.83 16.38; F183 1.04 3.36 16.57; Al193 2.30 2.06 16.99; F194 1.07 0.82 16.41; F195 2.34 2.02 18.61; F196 3.59 3.25 16.41"}, {"state": "the surface with 1 Br on its Al atom and 1 F fewer", "formula": "Al₄₉BrF₁₄₆", "other_starts_relaxed_by_dft_lie_higher_by_eV": [0.24, 0.42], "bonded_neighbours_Å": {"Al192": "F194 1.83, F193 1.85, F195 1.85, F182 1.86, Br196 2.22"}, "bonds_that_tie_it_to_the_surface_Å": {"Al192": [1.83, 1.85, 1.85, 1.86]}, "ligands'_bonds_to_metal_atoms_Å": ["Br: Br196–Al192 2.22"], "rise_from_its_starting_place_Å": 0.04, "bader_charges_e": {"Al192": 2.58, "Br196": -0.78}, "gap_eV": {"r²SCAN+rVV10": 4.99, "HSE06-D3(BJ)": 5.83}, "band_edges_from_the_vacuum_eV": {"r²SCAN+rVV10": {"highest_filled": -8.17, "lowest_empty": -3.17}, "HSE06-D3(BJ)": {"highest_filled": -8.75, "lowest_empty": -2.92}}, "dipole_e_Å": 0.28, "positions_Å": "F182 1.05 3.36 16.57; Al192 2.30 2.06 17.02; F193 1.07 0.82 16.40; F194 3.50 0.83 16.38; F195 3.58 3.25 16.41; Br196 2.36 2.00 19.24"}, {"state": "HBr", "formula": "HBr", "bonded_neighbours_Å": {"H1": "Br2 1.42"}, "bader_charges_e": {"H1": 0.13, "Br2": -0.13}}, {"state": "HF", "formula": "HF", "bonded_neighbours_Å": {"H1": "F2 0.92"}, "bader_charges_e": {"H1": 0.72, "F2": -0.72}}, {"state": "the surface without its Al atom and 3 F", "formula": "Al₄₈F₁₄₄", "bonded_neighbours_Å": {"F180": "Al35 1.66", "F192": "Al45 1.66", "Al45": "F192 1.66, F173 1.84, F169 1.84, F182 1.85, F174 1.86, F168 1.90", "Al34": "F150 1.73, F173 1.76, F149 1.76, F148 1.76, F152 1.76", "Al47": "F146 1.73, F65 1.75, F169 1.76, F145 1.76, F175 1.76", "F182": "Al16 1.76, Al45 1.85", "Al16": "F101 1.73, F102 1.75, F100 1.76, F182 1.76, F103 1.76"}, "gap_eV": {"r²SCAN+rVV10": 6.76, "HSE06-D3(BJ)": 8.2}, "dipole_e_Å": 0.0, "positions_Å": "Al16 -2.95 3.88 14.53; Al34 3.98 3.88 14.53; Al45 0.55 3.86 14.92; Al47 0.38 0.41 14.53; F180 3.59 0.81 16.50; F182 -1.21 4.09 14.41; F192 0.24 4.27 16.49"}, {"state": "AlF₂Br", "formula": "AlBrF₂", "bonded_neighbours_Å": {"Al1": "F2 1.63, F3 1.63, Br4 2.21"}, "bader_charges_e": {"Al1": 2.52, "F2": -0.87, "F3": -0.87, "Br4": -0.78}, "homo_lumo_gap_eV": {"r²SCAN+rVV10": 6.26, "HSE06-D3(BJ)": 6.83}, "positions_Å": "Al1 8.18 8.02 7.77; F2 8.98 8.34 6.39; F3 7.03 6.87 7.76; Br4 8.65 9.13 9.62"}, {"state": "AlF₃", "formula": "AlF₃", "bonded_neighbours_Å": {"Al1": "F4 1.63, F3 1.63, F2 1.63"}, "bader_charges_e": {"Al1": 2.6, "F4": -0.87}}, {"state": "(AlF₂Br)₂", "formula": "Al₂Br₂F₄", "bonded_neighbours_Å": {"Al1": "F2 1.63, F7 1.80, F3 1.80, Br4 2.21", "Al5": "F6 1.63, F7 1.80, F3 1.80, Br8 2.21"}, "bader_charges_e": {"Al1": 2.55, "Al5": 2.55, "F7": -0.9, "Br8": -0.78}}, {"state": "SiBr₄", "formula": "SiBr₄", "bonded_neighbours_Å": {"Si1": "Br4 2.19, Br3 2.19, Br5 2.19, Br2 2.19"}, "bader_charges_e": {"Si1": 2.72, "Br5": -0.68}}, {"state": "SiFBr₃", "formula": "SiBr₃F", "bonded_neighbours_Å": {"Si1": "F2 1.58, Br3 2.18, Br4 2.18, Br5 2.18"}, "bader_charges_e": {"Si1": 2.94, "F2": -0.86, "Br5": -0.69}}]}, "run_times": ["r²SCAN+rVV10 relaxation in our DFT code, with the learned potential PET-MAD choosing the steps, 6 runs (192 to 196 atoms): 94 to 478 s each on 16 vCPUs (AMD EPYC, Intel Xeon).", "r²SCAN+rVV10 single point in our DFT code, with a search for lower electronic states, 6 runs (192 to 196 atoms): 100 to 187 s each on 16 vCPUs (AMD EPYC).", "search for low forms with the learned potential PET-MAD and D3(BJ), 5 runs (192 to 196 atoms): 2,177 to 7,269 s each on 16 vCPUs (AMD EPYC).", "search for low forms with the learned potential PET-MAD and D3(BJ) (196 atoms): 4,768 s on 32 vCPUs (AMD EPYC).", "rev-vdW-DF2 single point in our DFT code, with a search for lower electronic states, 4 runs (192 to 196 atoms): 75 to 103 s each on 16 vCPUs (AMD EPYC, Intel Xeon).", "RPBE single point in our DFT code, with a search for lower electronic states, 4 runs (192 to 196 atoms): 58 to 93 s each on 16 vCPUs (AMD EPYC, Intel Xeon).", "HSE06-D3(BJ) single point in our DFT code, with a search for lower electronic states, 2 runs (196 atoms): 17 s each on one H200.", "ωB97M-V single point in our DFT code, with a search for lower electronic states, 2 runs (196 atoms): 45 to 52 s each on one H200.", "search for a molecule's low forms with the learned potential OrbMol-v2, 7 runs (2 to 7 atoms): 9 to 21 s each on 8 vCPUs (AMD EPYC, Intel Xeon).", "r²SCAN+rVV10 relaxation of a molecule in our DFT code, with the learned potential OrbMol-v2 choosing the steps, 7 runs (2 to 8 atoms): 12 to 37 s each on 16 vCPUs (AMD EPYC, Intel Xeon).", "r²SCAN+rVV10 single point of a molecule in our DFT code, with a search for lower electronic states, 6 runs (2 to 5 atoms): 29 to 37 s each on 8 vCPUs (AMD EPYC).", "rev-vdW-DF2 single point of a molecule in our DFT code, with a search for lower electronic states, 6 runs (2 to 5 atoms): 18 to 25 s each on 8 vCPUs (AMD EPYC).", "RPBE single point of a molecule in our DFT code, with a search for lower electronic states, 6 runs (2 to 5 atoms): 9 to 25 s each on 8 vCPUs (AMD EPYC).", "HSE06-D3(BJ) single point of a molecule in our DFT code, with a search for lower electronic states, 4 runs (2 to 4 atoms): 19 to 49 s each on 8 vCPUs (AMD EPYC).", "ωB97M-V single point of a molecule in our DFT code, with a search for lower electronic states, 4 runs (2 to 4 atoms): 59 to 126 s each on 8 vCPUs (AMD EPYC).", "HSE06-D3(BJ) single point in our DFT code, with a search for lower electronic states, 2 runs (192 atoms): 418 to 428 s each on 16 vCPUs (AMD EPYC).", "ωB97M-V single point in our DFT code, with a search for lower electronic states, 2 runs (192 atoms): 1,727 to 2,219 s each on 16 vCPUs (AMD EPYC).", "r²SCAN+rVV10 single point of a molecule in our DFT code, with a search for lower electronic states (8 atoms): 65 s on 16 vCPUs (Intel Xeon).", "rev-vdW-DF2 single point of a molecule in our DFT code, with a search for lower electronic states (8 atoms): 24 s on 16 vCPUs (Intel Xeon).", "RPBE single point of a molecule in our DFT code, with a search for lower electronic states (8 atoms): 21 s on 16 vCPUs (Intel Xeon).", "HSE06-D3(BJ) single point of a molecule in our DFT code, with a search for lower electronic states, 3 runs (5 to 8 atoms): 9 to 11 s each on one H200.", "ωB97M-V single point of a molecule in our DFT code, with a search for lower electronic states, 2 runs (5 to 8 atoms): 13 to 17 s each on one H200.", "ωB97M-V single point of a molecule in our DFT code, with a search for lower electronic states (5 atoms): 17 s on one H100.", "r²SCAN+rVV10 single point of the bulk crystal in our DFT code, with a search for lower electronic states (8 atoms): 4 s on 16 vCPUs (AMD EPYC).", "rev-vdW-DF2 single point of the bulk crystal in our DFT code, with a search for lower electronic states (8 atoms): 4 s on 16 vCPUs (AMD EPYC).", "RPBE single point of the bulk crystal in our DFT code, with a search for lower electronic states (8 atoms): 3 s on 16 vCPUs (AMD EPYC).", "HSE06-D3(BJ) single point of the bulk crystal in our DFT code, with a search for lower electronic states (8 atoms): 42 s on 16 vCPUs (AMD EPYC).", "ωB97M-V single point of the bulk crystal in our DFT code, with a search for lower electronic states (8 atoms): 23 s on one H200."]}